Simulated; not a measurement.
{"conductor": "Ir (fcc)", "boundary": "Σ21 (111) twist boundary", "disorientation_deg": 21.8, "series": ["The resistance of grain boundaries in Ir (fcc): twist on (111)", "The resistance of the Σ21 (111) twist boundary in cubic conductors"], "method": "Landauer transmission at zero bias between two semi-infinite perfect crystals, from plane-wave PAW DFT in our DFT code, in r²SCAN, PBEsol, LAK (the meta-GGA of Lebeda, Aschebrock and Kümmel) and PBEsol+SOC (with spin–orbit coupling), all on one structure. The junction's potential comes from a slab of 161 atoms, with about 15 Å or more of each crystal, k-points that span 38 Å or more, a Gaussian smearing of 0.1 eV and no search for lower electronic states. The program then solved that slab again with Fermi–Dirac occupations at 300 K, on k-points that it chose for an error of 1% in the resistance (256 inequivalent ones in r²SCAN, where the table of runs counts the first run's). Each crystal's potential comes from a bulk run of its own. The plane waves fade out smoothly around 570 eV in r²SCAN, 330 eV in PBEsol, 570 eV in LAK and 330 eV in PBEsol+SOC. The conductance per area, G, is averaged over the electrons' energies at 300 K, with the atoms at rest, and is summed over 530 inequivalent k-points in r²SCAN, which the program refined. With G₁ and G₂ the perfect crystals' ballistic conductances, the specific resistance is 1/G − (1/G₁ + 1/G₂)/2, a formula that takes the arriving electrons' directions to be randomised. 1 fΩ m² is 10⁻¹⁵ Ω m².", "structure_found_by": "The clean boundary is flat, ordered and at 0 K. 2,634 trials on interatomic potentials, ranked by the learned potential PET-MAD, proposed its forms. r²SCAN relaxed the best in a periodic bicrystal, whose boundaries are about 15 Å apart, and this is the lowest that ended soundly, or the simplest that ties with it. It was then set between two perfect crystals at r²SCAN's lattice, which were held at the offset of that bicrystal's grains, and r²SCAN relaxed the 20 Å between them again, in a slab with about 7 Å or more of each.", "tests": "On 15 ordered grain boundaries in 11 conductors, 25 Å of each crystal in the slab changed the resistance by at most 0.5%. Relaxing a region about 10 Å thicker around each of those boundaries changed its resistance by at most 2%. As a second code, SIESTA with TBtrans repeated 200 of our smaller ordered boundaries in PBEsol, on the same structures and by the same formula. Of those, 95 had a guest, and 183 were drawn at random. It gave no result on 2 more. Our DFT code's whole resistance differed from SIESTA's by a median 1.3%, and by at most 20%.", "lab_check": "This method missed its lab check. As a share of what measured polycrystals show for each boundary crossed, which is itself uncertain by up to twofold, the median resistance of clean coincidence boundaries was about 90% in Al, 20% in Cu and 20% in Ni. Against less certain measurements it was about 50% in Au and 80% in Mo. Aluminium's coherent twin resisted 9 times as much as in its one measurement, in each of two programs. Earlier studies by this method missed too, as real boundaries in bulk metals resisted more than the calculated ones.", "doubts": ["Some of these results are doubtful; see the notes after them."], "results": {"r²SCAN": {"specific_resistance_fOhm_m2": 0.443, "conductance_per_fOhm_m2": 1.03, "perfect_crystal's_ballistic_conductance_per_fOhm_m2": 1.89, "percent_of_channels_reflected": 45.6, "percent_that_must_reflect_for_want_of_a_channel_at_the_same_wavevector_of_this_cell": 4.0, "program's_estimate_of_the_k_sum's_error_in_the_conductance_percent": 0.6}, "PBEsol": {"specific_resistance_fOhm_m2": 0.432, "conductance_per_fOhm_m2": 1.048, "perfect_crystal's_ballistic_conductance_per_fOhm_m2": 1.91, "percent_of_channels_reflected": 45.3, "percent_that_must_reflect_for_want_of_a_channel_at_the_same_wavevector_of_this_cell": 4.0, "program's_estimate_of_the_k_sum's_error_in_the_conductance_percent": 0.7}, "LAK": {"specific_resistance_fOhm_m2": 0.463, "conductance_per_fOhm_m2": 0.9984, "perfect_crystal's_ballistic_conductance_per_fOhm_m2": 1.86, "percent_of_channels_reflected": 46.2, "percent_that_must_reflect_for_want_of_a_channel_at_the_same_wavevector_of_this_cell": 4.0, "program's_estimate_of_the_k_sum's_error_in_the_conductance_percent": 0.7}, "PBEsol+SOC": {"specific_resistance_fOhm_m2": 0.465, "conductance_per_fOhm_m2": 0.984, "perfect_crystal's_ballistic_conductance_per_fOhm_m2": 1.81, "percent_of_channels_reflected": 45.8, "percent_that_must_reflect_for_want_of_a_channel_at_the_same_wavevector_of_this_cell": 4.0, "program's_estimate_of_the_k_sum's_error_in_the_conductance_percent": 0.7}}, "range_across_methods_as_percent_of_their_mean": 7.3, "resistivity_that_one_such_boundary_across_a_line_every_10_nm_would_add_uOhm_cm": {"r²SCAN": 4.43, "PBEsol": 4.32, "LAK": 4.63, "PBEsol+SOC": 4.65}, "copper_calculated_likewise": {"boundary": "Σ21 (111) twist boundary", "specific_resistance_fOhm_m2": {"r²SCAN": 0.101, "PBEsol": 0.103, "LAK": 0.102}, "this_boundary's_over_that": {"r²SCAN": 4.4, "PBEsol": 4.2, "LAK": 4.5}}, "the_boundary": {"about": "In r²SCAN, for the clean boundary in the periodic bicrystal. A bond joins atoms within 3.28 Å. An atom is disturbed if its neighbours lie, as a root mean square, over a tenth of the shortest bond from their places in either grain.", "lattice_constants_A": [3.845, 3.845, 3.845], "energy_J_m2": 0.913, "excess_volume_A3_per_A2": 0.13, "repeat's_area_A2": 44.8, "the_boundary's_plane_is": "no mirror or glide plane", "disturbed_atoms_per_nm2": 31.2, "net_bonds_missing_per_nm2": 15.6, "shortest_distances_A": {"bicrystal": {"Ir–Ir": 2.55}, "bulk": {"Ir–Ir": 2.72}}}, "its_electrons": {"method": "r²SCAN", "percent_reflected_at_0.15_eV_below_the_Fermi_level_at_it_and_0.15_eV_above": [45, 45, 45], "least_and_most_Bader_charge_e": {"between_the_crystals": {"Ir": [-0.04, 0.03]}, "in_the_lower_crystal": {"Ir": 0.0}}}, "structure": {"repeat_in_the_plane_A": [[6.2296, 3.5966, 0.0], [-6.2296, 3.5966, 0.0]], "lower_crystal": {"fills_the_heights_below_A": 3.401, "vectors_A": [[0.8899, -2.569, 0.0], [2.6698, -0.5138, 0.0], [1.1866, -1.0276, 2.2199]], "atoms_A": [["Ir", -2.225, 2.826, 6.731]]}, "atoms_between_A": [["Ir", -3.412, 3.853, 4.514], ["Ir", -0.743, 3.34, 4.514], ["Ir", 1.928, 2.826, 4.513], ["Ir", -1.631, 5.909, 4.515], ["Ir", 1.039, 5.394, 4.513], ["Ir", 3.708, 4.88, 4.516], ["Ir", 0.15, 0.771, 4.513], ["Ir", -2.227, 2.824, 6.733], ["Ir", 0.445, 2.312, 6.731], ["Ir", -4.897, 3.339, 6.733], ["Ir", 3.115, 1.796, 6.732], ["Ir", 4.895, 3.854, 6.734], ["Ir", -0.444, 4.878, 6.734], ["Ir", 2.229, 4.366, 6.737], ["Ir", -0.152, 6.42, 8.942], ["Ir", 0.743, 3.85, 8.942], ["Ir", -3.709, 2.317, 8.953], ["Ir", -1.927, 4.364, 8.955], ["Ir", -1.037, 1.797, 8.961], ["Ir", 1.633, 1.288, 8.963], ["Ir", 3.411, 3.333, 8.965], ["Ir", 1.027, 5.393, 11.154], ["Ir", 3.7, 4.883, 11.164], ["Ir", 0.144, 0.756, 11.165], ["Ir", -3.408, 3.859, 11.177], ["Ir", -0.727, 3.34, 11.177], ["Ir", -1.631, 5.893, 11.184], ["Ir", 1.931, 2.831, 11.185], ["Ir", 4.892, 3.863, 13.317], ["Ir", -2.218, 2.819, 13.318], ["Ir", 2.214, 4.399, 13.351], ["Ir", -4.891, 3.335, 13.359], ["Ir", 0.457, 2.266, 13.367], ["Ir", -0.445, 4.865, 13.441], ["Ir", 3.113, 1.82, 13.46], ["Ir", 1.76, 1.033, 15.673], ["Ir", 0.901, 5.636, 15.688], ["Ir", 2.701, 3.556, 15.762], ["Ir", -1.78, 5.125, 15.771], ["Ir", -0.025, 3.101, 15.781], ["Ir", -2.668, 2.553, 15.813], ["Ir", -0.899, 0.514, 15.814], ["Ir", -5.625, 3.58, 17.944], ["Ir", 1.476, 2.561, 17.944], ["Ir", 2.364, 5.119, 17.951], ["Ir", -2.975, 4.103, 17.952], ["Ir", -1.185, 2.055, 17.964], ["Ir", 4.165, 3.071, 17.964], ["Ir", -0.29, 4.626, 17.974], ["Ir", 0.301, 1.531, 20.165], ["Ir", 2.962, 2.047, 20.168], ["Ir", 3.856, 4.613, 20.169], ["Ir", -4.152, 3.072, 20.177], ["Ir", -1.488, 3.592, 20.177], ["Ir", 1.187, 4.099, 20.19], ["Ir", -0.591, 6.159, 20.19], ["Ir", 0.891, 5.641, 22.398], ["Ir", -2.668, 2.56, 22.398], ["Ir", -0.003, 3.07, 22.395], ["Ir", 2.669, 3.587, 22.4], ["Ir", 5.339, 4.102, 22.397], ["Ir", -4.449, 4.613, 22.399], ["Ir", -1.78, 5.131, 22.398]], "upper_crystal": {"fills_the_heights_above_A": 23.51, "vectors_A": [[1.7799, -2.0552, 0.0], [2.6698, 0.5138, 0.0], [1.4832, -0.5138, 2.2199]], "atoms_A": [["Ir", -0.593, 6.155, 20.18]]}}, "notes_on_the_results": {"doubts": ["In PBEsol+SOC: the program didn't reach its target for the k-points."]}, "run_times": ["r²SCAN relaxation between two leads, in our DFT code (105 atoms): 16 s on one H200.", "r²SCAN transmission in our DFT code (161 atoms): 3,092 s on one H200.", "PBEsol transmission in our DFT code (161 atoms): 1,167 s on one H200.", "LAK transmission in our DFT code (161 atoms): 5,070 s on one H200.", "PBEsol+SOC transmission in our DFT code (161 atoms): 4,901 s on one H200."]}